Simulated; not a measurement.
{"formula": "LaVGe3", "space_group": "P6_3/mmc", "property": "surface energy and work function", "of": {"face": "(0 0 0 1)", "termination": "half a plane of V, with LaGe3 at 1.45 Å beneath it as cut"}, "method": {"name": "r²SCAN on a slab", "program": "dft", "known_error": "In our r²SCAN tests on four faces of Fe and Ni, work functions were 0.25 to 1.0 eV too low, and Fe's mean surface energy matched measurement; other magnets' are untested."}, "notes": ["The slab was started in the crystal's magnetic order, and no other was tried at the face.", "The surface stress is rough: in our test on one face of a metal, it went from 0.8 to 1.9 N/m with the mesh and the thickness.", "The moments are sizes, for each element's outermost atoms, however deep those lie. Each is within a sphere whose radius is about 0.4 of its atom's shortest bond, so a change in that bond at the face changes the value by that alone.", "The cut leaves half of one plane on each side, and a face that ends in a whole plane can have very different values.", "The cut breaks 17.7 La–Ge (3.26 Å), 8.8 V–Ge (2.58 Å) and 2.9 V–V (2.91 Å) bonds per nm², for the two new faces together.", "The slab is bare and stoichiometric. A learned potential (PET-OMat) chose its cut and starting positions, from which r²SCAN relaxed it. A reconstruction may have been missed, and no other thickness was tried.", "The remaining notes are on the crystal's structure and ground state.", "r²SCAN can give a metal moments that are too large, or that the real one lacks, and can choose the wrong order."], "structure": {"cell": {"a": 6.26, "c": 5.814}, "sites": [["La", "2c", "1/3", "2/3", 0.25], ["V", "2a", 0, 0, 0], ["Ge", "6h", 0.803, 0.606, 0.25]], "relaxed_in": "r²SCAN", "starting_structure": "a calculated one from the Materials Project", "slab": {"atoms": 40, "thickness_A": 11.6, "surface_cell": {"a": 6.26, "b": 10.84, "gamma": 90.0}}}, "values": {"surface_energy_J_per_m2": 1.3, "work_function_eV": 3.6, "tensile_surface_stress_averaged_over_directions_N_per_m": 0.0, "outer_atoms_move_out_from_slab_middle_A": {"V": -0.35}, "moment_within_spheres_of_topmost_atoms_μB": {"V": 1.97}, "their_moment_within_spheres_in_the_crystal_μB": {"V": 1.59}}, "ground_state": {"method": "r²SCAN", "program": "dft", "energy_above_hull_meV_per_atom": 0, "magnetic_order": "antiferromagnetic"}, "notes_on_the_results": {"notes": ["Another cut of this face gives 1.29 J/m², as the mean of its two sides."]}, "run_times": {"this_property": ["The learned potential PET-OMat, first guess at the structure, which DFT may not use (10 atoms): 12 s on 4 vCPUs (AMD EPYC).", "The learned potential PET-OMat, screening and relaxations of candidate slabs, 3 runs (at most 96 atoms): from 28 s (1 face) to 3.1 min (12 faces) on 16 vCPUs (AMD EPYC), summing to 4.4 min.", "r²SCAN relaxation in a fixed cell, 6 runs (spin-polarised, cell with vacuum): from 60 s (20 atoms, 36 k-points, 4 steps) to 6.8 min (60 atoms, 15 k-points, 5 steps) on 16 vCPUs (AMD EPYC), summing to 18 min.", "r²SCAN single point, 9 runs: from 23 s (20 atoms, 90 k-points, cell with vacuum) to 5.3 min (30 atoms, 81 k-points, spin-polarised, cell with vacuum) on 16 vCPUs (AMD EPYC), summing to 17 min.", "r²SCAN single point (60 atoms, 35 k-points, spin-polarised, cell with vacuum): 6.1 min on 32 vCPUs (AMD EPYC).", "Together these used 14 vCPU-hours.", "These runs were for 5 cuts of its faces together."]}}